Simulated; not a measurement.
{"formula": "MoSe2", "space_group": "P6_3/mmc", "property": "effective masses", "method": {"name": "r²SCAN+rVV10 without spin–orbit coupling or phonons, as the bare bands' conductivity masses, averaged over each edge's carriers at 300 K", "program": "The DFT code and BoltzTraP2 26.3.1", "known_error": "In our tests against HSE06 with spin–orbit coupling, r²SCAN's mean masses were 8% off for the electrons of 12 semiconductors and 13% off for the holes of nine, which were mostly too light."}, "notes": ["A carrier's mass is the harmonic mean over directions.", "The distance to the next band is the least at one k-point, among the states within 0.1 eV of the edge.", "Coordinates of k are in the reciprocal axes of the conventional cell."], "caution": "The crystal's structure or ground state is in some doubt; see the notes after the results.", "values": {"electron_mass_mₑ": 0.62, "electron_masses_by_direction_mₑ": {"in the ab plane": 0.65, "along c": 0.57}, "electron_density_of_states_mass_mₑ": 2.0, "effective_density_of_conduction_states_at_300_K_per_cm3": 7.2e+19, "conduction_bottom_at": "near k = (0.18, 0.18, 0)", "distance_to_the_next_conduction_band_eV": 0.5, "hole_mass_mₑ": 0.93, "hole_masses_by_direction_mₑ": {"in the ab plane": 0.84, "along c": 1.2}, "hole_density_of_states_mass_mₑ": 0.92, "effective_density_of_valence_states_at_300_K_per_cm3": 2.2e+19, "valence_top_at": "Γ", "distance_to_the_next_valence_band_eV": 0.32}, "measured": ["Measured on MoSe2 (1H monolayer, P63/mmc): electron mass 0.8 m_e (monolayer, temperature dependence of Shubnikov-de Haas oscillation amplitude).", "Measured on MoSe2 (P63/mmc): electron mass 0.8 m_e (monolayer).", "Measured on MoSe2 (P63/mmc): hole mass 0.6 m_e (monolayer, 80 K, micro-ARPES)."], "structure": {"cell": {"a": 3.305, "c": 13.092}, "sites": [["Mo", "2c", "1/3", "2/3", 0.25], ["Se", "4f", "1/3", "2/3", 0.6234]], "relaxed_in": "r²SCAN+rVV10", "starting_structure": "a calculated one from the Materials Project"}, "ground_state": {"method": "r²SCAN+rVV10", "program": "dft", "energy_above_hull_meV_per_atom": 0, "magnetic_order": "none"}, "notes_on_the_results": {"notes": ["The remaining notes are on the crystal's structure and ground state.", "At its size, the gap in r²SCAN+rVV10 is typically 20 to 40% too narrow, by our tests, and can be under half the real one."]}, "run_times": {"this_property": ["r²SCAN+rVV10 single point with band energies, 4 runs (6 atoms, 300 k-points): from 10 s (bands at 174 k-points) to 18 s (bands at 143 k-points) on 4 vCPUs (AMD EPYC), summing to 54 s.", "r²SCAN+rVV10 single point with band energies, 2 runs (6 atoms, 300 k-points, bands at 320 k-points): 4 to 9 s each on 16 vCPUs.", "BoltzTraP2, band interpolation and Boltzmann transport (6 atoms, 4 bands, 366 irreducible k-points): 60 s on 4 vCPUs (AMD EPYC).", "Together these used 11 vCPU-minutes."]}}